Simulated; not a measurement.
{"formula": "BiVO4", "space_group": "Pnna", "property": "relaxed structure and formation energy", "method": {"name": "r²SCAN", "program": "dft", "known_error": "On oxides and halides in our tests, it missed measured formation enthalpies by 0.07 eV per atom and volumes by 1% on average. Its competing phases and elements may have used any of our builds. Put on one zero, their energies agreed within 0.13 meV per atom in nine of ten, but about one magnetic run in fifty ended in another state."}, "notes": ["The values with spin–orbit coupling rest on a further run, with no atom moved. All the others leave it out. In our tests on four compounds of Pb, formation energies lay 0.12 eV per atom below measured enthalpies on average without the coupling, and 0.03 below with it.", "The hull is built from a list of measured and predicted phases of these elements, in the same method. Most of those were relaxed by a learned potential and then loosely by DFT, which in a few left the potential's cell as it was.", "In our tests the cohesive energies of 22 transition metals missed by 0.4 eV per atom on average, and a compound carries its elements' errors in proportion.", "Without spin–orbit coupling, which lowers free atoms of Tl, Pb, Bi and Po, the cohesive energy is too high.", "A label such as O1 counts that element's sites, in the structure's order.", "The formation energy is relative to rhombohedral Bi, bcc V and O₂ molecules."], "caution": "Some of these results are doubtful; see the notes after them.", "structure": {"cell": {"a": 5.753, "b": 11.062, "c": 4.89}, "sites": [["Bi", "4c", 0.25, 0, 0.2215], ["V", "4d", 0.6735, 0.25, 0.25], ["O", "8e", 0.085, 0.1022, 0.9019], ["O", "8e", 0.1484, 0.6969, -0.0092]], "relaxed_in": "r²SCAN", "before_relaxation": {"source": "a guess, made by putting other elements into a known structure and scaling its cell", "space_group": "Pnna", "cell": {"a": 5.455, "b": 11.391, "c": 4.8}, "sites": [["Bi", "4c", 0.25, 0, 0.2208], ["V", "4d", 0.6371, 0.25, 0.25], ["O", "8e", 0.081, 0.093, 0.906], ["O", "8e", 0.136, 0.697, 0.037]]}}, "values": {"formation_energy_eV_per_atom": -2.055, "energy_above_hull_meV_per_atom": 61, "cohesive_energy_eV_per_atom": 5.11, "band_gap_eV": 2.48, "gap_is_direct": false, "least_direct_gap_eV": 2.66, "density_g_per_cm3": 6.91, "volume_Å3_per_atom": 12.97, "magnetic_order": "none", "formation_energy_with_spin_orbit_eV_per_atom": -1.977, "band_gap_with_spin_orbit_eV": 2.41, "least_direct_gap_with_spin_orbit_eV": 2.57, "dimensions_of_bonding": 3, "is_polar": false, "nearest_neighbours_Å": {"V–O": 1.67, "Bi–O": 2.15}, "neighbours": {"Bi": "6 O (2 at 2.15, 2 at 2.31 and 2 at 2.66 Å)", "V": "6 O (2 at 1.67, 2 at 1.87 and 2 at 2.32 Å) [VO₆ octahedron, uneven bonds, angles 74 to 104°]", "O1": "1 V at 1.87 Å and 2 Bi at 2.15 and 2.31 Å", "O2": "2 V at 1.67 and 2.32 Å (142° apart) and 1 Bi at 2.66 Å"}, "shortest_distances_of_other_pairs_Å": {"Bi–Bi": 3.6, "Bi–V": 3.63, "V–V": 3.78}, "lowest_mixture_of_other_formulas": [{"formula": "Bi4V2O11", "space_group": "P2_1/c", "share_of_atoms": 0.708, "formation_energy_eV_per_atom": -1.881, "structure_is_from": "the Materials Project"}, {"formula": "V2O5", "space_group": "P4/n", "share_of_atoms": 0.292, "formation_energy_eV_per_atom": -2.478, "structure_is_from": "our own calculations"}], "energy_above_that_mixture_meV_per_atom": 0}, "measured": ["Measured on BiVO4 (pucherite, Pbcn): density 6.69 g/cm³.", "Measured on BiVO4 (pucherite, Pbcn): density 6.57 g/cm³ (calculated from X-ray cell).", "Measured on VBiO4 (Pbcn): volume 13.46 Å³/atom (diffraction).", "Measured on VBiO4 (Pbcn): volume 13.51 Å³/atom (diffraction)."], "notes_on_the_results": {"notes": ["DFT reaches this structure both by itself and after a learned potential has taken the relaxation's first steps. No distortion of lower symmetry was looked for, except any that an order of spins or orbitals brings, so the crystal may be unstable against one.", "In a separate calculation of its elastic constants at 0 K, a strain lowered the structure's energy, so it came out mechanically unstable. These values are for it undistorted.", "Through its 6 O, Bi shares edges with 2 Bi and 2 V, and corners with 4 V. Through its 6 O, V shares edges with 2 Bi, and corners with 4 Bi and 4 V (V–O–V 142°).", "The crystal lies 61 meV per atom above another structure of this formula, one from the Materials Project in space group I4_1/a. That structure has a formation energy of −2.116 eV per atom and 12.7 Å³ per atom, and is listed with 12 atoms in its primitive cell. On its own mesh of k-points, that structure's gap is 2.5 eV in r²SCAN. The Materials Project or the COD lists a sample in that space group.", "The V₂O₅ in the mixture lies 12 meV per atom below a measured form, which is in space group Pmmn (COD 2020756).", "No moments survive from a start with parallel spins.", "The band gap is indirect, from a point near k = (0, 0, 0.21) to a point near k = (0.5, 0.14, 0.26). The least direct gap lies at a point near k = (0.22, 0, 0.24). Here k is in the reciprocal axes of the conventional cell.", "Without spin–orbit coupling, a wide gap in r²SCAN of an oxide of Bi is typically within about 10% of the measured edge of absorption."]}, "run_times": {"relaxation_and_ground_state": ["The learned potential PET-OMat, first guess at the structure, which DFT may not use (24 atoms): 11 s on 4 vCPUs (AMD EPYC).", "r²SCAN single point, 4 runs (24 atoms): from 12 s (24 k-points) to 24 s (120 k-points) on 4 vCPUs (AMD EPYC), summing to 80 s.", "r²SCAN relaxation (24 atoms, 36 k-points, 7 steps): 12 s on 16 vCPUs (AMD EPYC).", "r²SCAN relaxation (24 atoms, 24 k-points, 9 steps): 28 s on 4 vCPUs (AMD EPYC).", "r²SCAN single point with band energies, 3 runs (24 atoms, 36 k-points): from 10 s (bands at 40 k-points) to 12 s (bands at 72 k-points) on 16 vCPUs (AMD EPYC), summing to 32 s.", "r²SCAN+SOC single point with band energies (24 atoms, 24 k-points, bands at 15 k-points): 18 s on 16 vCPUs (AMD EPYC).", "Together these used 24 vCPU-minutes."]}}